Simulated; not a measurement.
{"formula": "Cs2CuCl4", "space_group": "Pnma", "property": "the elastic constants, and the bulk, shear and Young's moduli, in HSE06", "method": {"name": "small strains in HSE06, starting from the crystal as relaxed in HSE06", "program": "dft", "run_in": "HSE06", "as_run": ["The DFT code strained the relaxed crystal in HSE06. Its stresses aren't corrected for its coarse k-mesh, since we make no such correction for a magnetic insulator."], "in_general": "The crystal is relaxed in HSE06, with D3 dispersion if its ground state is in HSE06+D3 or has layers, chains or molecules, and strained slightly along each independent direction, in its magnetic order. Each cell's atoms are relaxed on a coarse k-mesh, and r²SCAN's change of stress on a fine one corrects for that, except in magnetic, correlated or nearly gapless insulators. The moduli are Hill's means at 0 K. The DFT code relaxes the crystal and each strained cell's atoms, and gives the stresses. Our own scripts combine them and fit the constants."}, "notes": ["The DFT code strained the relaxed crystal in HSE06. Its stresses aren't corrected for its coarse k-mesh, since we make no such correction for a magnetic insulator."], "caution": "Some of these results are doubtful; see the notes after them.", "values": {"bulk_modulus_in_HSE06_in_GPa": null, "shear_modulus_in_HSE06_in_GPa": null, "Young's_modulus_in_HSE06_in_GPa": null}, "structure": {"cell": {"a": 9.975, "b": 7.756, "c": 12.55}, "sites": [["Cs", "4c", 0.0093, 0.25, 0.1761], ["Cs", "4c", 0.1343, 0.25, 0.5984], ["Cu", "4c", 0.2298, 0.25, 0.916], ["Cl", "4c", 0.0087, 0.25, 0.8762], ["Cl", "4c", 0.3434, 0.25, 0.0723], ["Cl", "8d", 0.2128, 0.0135, 0.359]], "relaxed_in": "HSE06", "starting_structure": "a measured one from the Crystallography Open Database"}, "notes_on_the_results": {"notes": ["Stiffness: a strain of about 1% moves atoms by up to 0.15 Å, too far for the stresses to be taken as linear in it, so there are no reliable elastic constants. The crystal is very soft along that motion, or unstable. Atoms of the site Cl2 move furthest, one of them roughly along b, under the strain ε₁ = +1%, ε₄ = +1.5% (x along a and y in the plane of a and b).", "A linear fit to the stresses all the same gives, in GPa, C₁₁ = 17.4, C₁₂ = 6.4, C₁₃ = 9.4, C₂₂ = 19.6, C₂₃ = 6.8, C₃₃ = 16.6, C₄₄ = −4.6, C₅₅ = 4.6, C₆₆ = 1.6 (atoms relaxed under strains of about 1%, x along a and y in the plane of a and b). By those the crystal would be mechanically unstable. These numbers may be far off, and don't count as results."]}, "run_times": {"this_calculation": ["HSE06 relaxation in a fixed cell for the elastic constants, 7 runs (28 atoms, 12 k-points, spin-polarised): from 57 s (2 steps) to 5.5 min (6 steps) on 32 vCPUs (AMD EPYC), summing to 17 min."]}}